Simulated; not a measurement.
{"material": "amorphous Si₄₆H₂₈N₂₆ at 2.117 g/cm³", "family": "covalent amorphous films", "design": {"base": "Si", "second": "N", "second_percent": 26, "third": "H", "third_percent": 28, "fourth": null, "fourth_percent": 0, "packing": 86}, "nominal_atomic_percent": {"H": 28.0, "N": 26.0, "Si": 46.0}, "method": "One cell of this glass, which learned potentials quenched from the melt and DFT then relaxed. One cell's values scatter about the glass's. Springs hindered gas molecules from forming while it was hot, and where there is Si they also hinder any O from bonding to C or H. The density is an input. So fast a quench leaves far more dangling bonds than a real film has, and the composition may really crystallise or unmix. VASP then calculated the cells in r²SCAN+rVV10 at one k-point, without spin. A cell counts as relaxed if no force is over 0.15 eV/Å. A learned potential proposes how the ions follow a strain or a field, and directions in which it slides are pinned. That can leave one cell's modulus a fifth too high. The moduli are Voigt's averages, an upper bound. Neighbours are counted within 0.4 Å of the sum of their covalent radii but not across four-membered rings, and their means are over the atoms other than hydrogen. The mean bond length averages each kind of bond's median, and leaves out bonds to hydrogen. The formation energy is from the elements' crystals and molecules, whose runs had their own cutoff and k-meshes, with no correction. The electrons' responses are plain r²SCAN's. The spectrum is of independent electrons on a finer mesh, with the empty bands raised by HSE06's shift. The index is at 633 nm, from ε∞ in a finite field, with that spectrum's dispersion. A defect's absorption can pull a cell's index below √ε∞.", "check_against_measurements": {"summary": "Against measurements on deposited films, at their measured densities, this method's mean error, and its root-mean-square error in a change, were: Young's modulus 15% high and 31% (9 cases, and 4 with no value); index 31% high and 76% (10 cases, and 7 with no value); dielectric constant κ 4% low and 23% (13 cases, and 1 with no value). Over amorphous materials of all sorts, they were 1% high and 2% for 50 bond lengths, and 1% high and 13% for 53 coordination numbers. The index did no better than predicting no change. No formation energy or thermal conductivity was compared.", "properties": {"Young's modulus": {"bar": "missed, with an error in a change of 31%, against a bar of 22% and 143% for predicting no change", "least_change_taken_as_resolved": "37%"}, "dielectric constant κ": {"bar": "missed, with an error in a change of 23%, against a bar of 15% and 40% for predicting no change", "least_change_taken_as_resolved": "27%"}, "mean bond length": {"bar": "missed, with an error in a change of 2.7% among films, against a bar of 2% and 22% for predicting no change", "least_change_taken_as_resolved": "4%"}, "mean coordination number": {"bar": "missed, with an error in a change of 13% (15% among films), against a bar of 10% and 69% for predicting no change", "least_change_taken_as_resolved": "17%"}}, "failed": {"refractive index": "an error in a change of 76%, against a bar of 3.5% and 18% for predicting no change"}}, "atoms_in_the_cell": {"H": 34, "N": 32, "Si": 56}, "density_g_per_cm3": 2.117, "youngs_modulus_gpa": 84.932, "mean_coordination": 3.614, "mean_bond_length_angstrom": 1.974, "formation_energy_ev_per_atom": -0.383, "pressure_gpa": 0.29, "bulk_modulus_gpa": 51.715, "shear_modulus_gpa": 34.63, "failures": [], "structure_from_the_learned_potential": {"cubic_cell_side_angstrom": 11.726, "positions_angstrom": {"H": [[0.126, 11.197, 3.483], [5.609, 5.128, 7.829], [3.63, 1.536, 8.657], [0.189, 1.866, 3.285], [6.625, 4.437, 3.398], [7.517, 5.775, 2.71], [8.663, 6.197, 9.984], [9.502, 10.68, 5.731], [2.741, 5.966, 1.203], [5.472, 1.504, 9.694], [7.149, 3.837, 7.151], [5.486, 3.309, 6.422], [2.918, 10.544, 7.879], [6.05, 3.197, 4.248], [8.899, 2.376, 9.48], [0.081, 3.804, 3.474], [2.97, 6.455, 6.997], [10.275, 5.693, 0.92], [10.267, 10.417, 10.585], [9.139, 4.433, 2.76], [11.029, 1.751, 1.171], [1.245, 2.789, 5.376], [7.253, 3.314, 1.02], [0.718, 0.332, 9.812], [9.419, 0.054, 9.44], [1.857, 5.249, 4.452], [5.181, 7.095, 3.988], [11.085, 3.362, 9.741], [7.375, 0.852, 4.616], [3.571, 2.502, 5.381], [1.025, 10.356, 5.133], [3.167, 10.719, 5.71], [1.075, 4.99, 11.62], [9.098, 0.847, 0.048]], "N": [[11.254, 10.952, 7.679], [10.133, 5.849, 7.695], [11.21, 0.92, 5.539], [8.154, 3.975, 7.164], [7.74, 10.237, 2.604], [7.516, 9.434, 8.131], [7.541, 6.783, 7.142], [10.715, 3.198, 6.9], [9.561, 0.605, 3.158], [9.734, 8.217, 6.621], [8.494, 0.17, 0.501], [9.201, 5.802, 5.124], [3.197, 3.903, 7.58], [7.322, 9.062, 5.281], [1.917, 10.576, 7.981], [5.974, 3.643, 3.33], [0.017, 6.956, 5.008], [8.977, 1.115, 7.133], [0.879, 9.445, 5.561], [9.625, 8.444, 3.817], [2.749, 7.61, 4.17], [2.273, 3.202, 10.126], [0.459, 8.122, 8.079], [0.504, 8.622, 2.904], [1.259, 1.706, 7.723], [10.361, 10.118, 1.51], [0.833, 5.021, 6.813], [11.542, 4.209, 9.417], [4.106, 4.985, 4.934], [8.893, 2.908, 4.761], [11.298, 4.347, 4.166], [1.894, 5.928, 9.253]], "Si": [[6.441, 0.408, 9.453], [3.445, 9.935, 11.069], [3.661, 0.414, 11.71], [1.287, 8.995, 11.312], [2.259, 2.237, 11.592], [6.332, 10.413, 1.54], [10.176, 11.682, 6.548], [8.296, 1.641, 3.744], [2.654, 2.983, 2.283], [2.587, 2.556, 8.522], [6.035, 6.551, 7.932], [7.342, 10.945, 11.254], [1.701, 7.686, 9.302], [6.78, 2.425, 2.112], [8.689, 5.576, 6.797], [9.133, 2.72, 6.481], [0.581, 5.342, 5.115], [3.494, 8.878, 3.172], [11.209, 4.564, 7.778], [7.928, 8.832, 3.626], [5.766, 9.778, 5.771], [4.677, 8.872, 1.166], [10.541, 7.489, 8.051], [9.412, 7.475, 10.199], [5.967, 10.297, 8.04], [9.723, 7.08, 0.826], [1.099, 8.141, 4.452], [2.261, 5.362, 7.651], [9.601, 4.401, 4.154], [4.081, 5.309, 1.204], [8.025, 8.434, 6.789], [0.311, 2.214, 6.341], [4.584, 8.012, 6.809], [0.666, 9.645, 7.246], [1.267, 4.627, 10.215], [10.088, 7.358, 5.106], [1.693, 9.277, 1.848], [4.083, 3.689, 6.103], [8.558, 1.079, 8.819], [0.381, 0.965, 0.493], [5.668, 6.884, 0.556], [3.508, 0.914, 3.201], [5.239, 0.728, 1.673], [7.685, 8.997, 9.869], [7.548, 7.061, 1.961], [4.071, 6.755, 4.93], [4.039, 8.699, 9.101], [5.844, 7.508, 10.048], [9.079, 11.159, 1.972], [4.056, 10.758, 4.52], [11.167, 0.727, 3.83], [10.612, 8.624, 2.369], [2.055, 11.595, 1.719], [11.22, 10.523, 11.722], [0.867, 0.141, 8.367], [4.253, 4.421, 3.253]]}}, "structure_relaxed_by_dft": {"cubic_cell_side_angstrom": 11.726, "positions_angstrom": {"H": [[0.162, 11.22, 3.45], [5.568, 5.198, 7.899], [3.661, 1.528, 8.619], [0.214, 1.885, 3.292], [6.565, 4.441, 3.354], [7.527, 5.772, 2.751], [8.633, 6.168, 9.996], [9.485, 10.685, 5.671], [2.734, 6.016, 1.305], [5.505, 1.51, 9.715], [7.138, 3.85, 7.218], [5.535, 3.343, 6.473], [2.871, 10.63, 7.824], [6.067, 3.198, 4.267], [8.828, 2.407, 9.455], [0.047, 3.77, 3.485], [2.955, 6.435, 6.906], [10.184, 5.673, 0.941], [10.28, 10.382, 10.576], [9.081, 4.437, 2.766], [11.054, 1.769, 1.154], [1.25, 2.788, 5.366], [7.269, 3.351, 1.065], [0.601, 0.358, 9.818], [9.511, 0.142, 9.484], [1.878, 5.216, 4.474], [5.218, 7.043, 3.98], [11.065, 3.398, 9.795], [7.374, 0.832, 4.626], [3.66, 2.455, 5.392], [1.074, 10.347, 5.139], [3.171, 10.759, 5.747], [1.111, 5.027, 11.624], [9.126, 0.874, 0.079]], "N": [[11.229, 10.954, 7.65], [10.127, 5.842, 7.709], [11.199, 0.927, 5.533], [8.143, 3.979, 7.166], [7.76, 10.221, 2.591], [7.537, 9.458, 8.126], [7.543, 6.795, 7.157], [10.703, 3.181, 6.922], [9.58, 0.608, 3.156], [9.738, 8.211, 6.634], [8.53, 0.168, 0.502], [9.204, 5.798, 5.139], [3.186, 3.895, 7.556], [7.324, 9.069, 5.278], [1.884, 10.584, 8.019], [5.946, 3.611, 3.334], [0.026, 6.945, 5.024], [8.96, 1.106, 7.136], [0.908, 9.438, 5.568], [9.619, 8.419, 3.819], [2.764, 7.599, 4.169], [2.292, 3.22, 10.098], [0.441, 8.123, 8.094], [0.498, 8.598, 2.917], [1.252, 1.702, 7.72], [10.377, 10.097, 1.512], [0.812, 4.99, 6.814], [11.556, 4.211, 9.433], [4.109, 4.964, 4.95], [8.896, 2.901, 4.774], [11.28, 4.36, 4.149], [1.909, 5.94, 9.226]], "Si": [[6.438, 0.379, 9.468], [3.446, 9.926, 11.129], [3.712, 0.446, 11.657], [1.292, 8.982, 11.331], [2.256, 2.176, 11.497], [6.365, 10.379, 1.496], [10.148, 11.675, 6.523], [8.306, 1.626, 3.766], [2.724, 3.043, 2.05], [2.601, 2.547, 8.502], [6.03, 6.616, 7.959], [7.392, 10.937, 11.241], [1.718, 7.709, 9.295], [6.798, 2.424, 2.126], [8.679, 5.579, 6.806], [9.117, 2.714, 6.499], [0.582, 5.325, 5.115], [3.493, 8.907, 3.196], [11.196, 4.551, 7.797], [7.921, 8.822, 3.63], [5.766, 9.792, 5.771], [4.702, 8.828, 1.22], [10.527, 7.484, 8.069], [9.377, 7.452, 10.213], [5.934, 10.28, 8.041], [9.671, 7.074, 0.84], [1.112, 8.127, 4.461], [2.257, 5.361, 7.619], [9.58, 4.401, 4.156], [4.019, 5.254, 1.214], [8.028, 8.447, 6.795], [0.308, 2.218, 6.339], [4.565, 8.013, 6.811], [0.651, 9.642, 7.247], [1.288, 4.653, 10.211], [10.094, 7.351, 5.119], [1.684, 9.262, 1.859], [4.122, 3.67, 6.124], [8.559, 1.073, 8.833], [0.367, 0.955, 0.449], [5.65, 6.829, 0.534], [3.567, 0.882, 3.072], [5.315, 0.705, 1.612], [7.706, 9.019, 9.863], [7.505, 7.051, 1.98], [4.1, 6.748, 4.938], [4.01, 8.781, 9.069], [5.818, 7.588, 10.057], [9.103, 11.154, 1.971], [4.055, 10.779, 4.545], [11.185, 0.738, 3.826], [10.608, 8.593, 2.371], [2.041, 11.586, 1.649], [11.228, 10.509, 11.718], [0.819, 0.149, 8.378], [4.215, 4.401, 3.282]]}}, "run_times": ["melt and quenches on learned NEPs in LAMMPS, and an anneal on PET-MAD-S 1.6, 6 runs (122 to 126 atoms): 8,137 to 10,302 s each on 4 vCPUs (AMD EPYC).", "r²SCAN+rVV10 relaxation in VASP, 6 runs (122 to 126 atoms): 497 to 2,784 s each on 16 vCPUs (AMD EPYC, Intel Xeon).", "r²SCAN response to a field in VASP, 4 runs (122 to 126 atoms): 1,064 to 2,047 s each on 16 vCPUs (AMD EPYC, Intel Xeon).", "r²SCAN+rVV10 force constants in VASP, 4 runs (122 to 126 atoms): 581 to 1,123 s each on 16 vCPUs (AMD EPYC, Intel Xeon).", "r²SCAN+rVV10 elastic constants in VASP, 6 runs (122 to 126 atoms): 1,141 to 2,626 s each on 16 vCPUs (AMD EPYC, Intel Xeon).", "HSE06 levels in VASP, 4 runs (122 to 126 atoms): 110 to 156 s each on 16 vCPUs (AMD EPYC, Intel Xeon).", "r²SCAN optical spectrum in VASP, 4 runs (122 to 126 atoms): 651 to 954 s each on 16 vCPUs (AMD EPYC).", "r²SCAN response to a field in VASP (again, by damped steps, as the Born charges had missed their sum rule) (122 atoms): 4,852 s on 16 vCPUs (AMD EPYC)."]}